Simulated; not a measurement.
{"title": "Os dissolved in NbC", "series": ["Guests in NbC, between the sites", "Guests in NbC, on the C site", "Guests in NbC, on the Nb site", "Os in conducting carbides, between the sites", "Os in conducting carbides, on a metal's site", "Os in conducting carbides, on a non-metal's site"], "method": "Plane-wave PAW DFT in our DFT code, in a neutral periodic cell of the ideal crystal, of fixed size, at 0 K, with no zero-point energy or spin–orbit coupling. The learned potential PET-OMat-S 1.0 proposed starting structures, and gives none of the values. r²SCAN relaxed them with quicker settings: a 2×2×2 k-mesh, a smearing of 0.2 eV, coarser grids, larger cores for a host's late metals, and plane waves that fade out around 390 eV. r²SCAN's energies are single points at those structures, on a 5×5×5 mesh (interpolated from a coarser one) with that cutoff at 570 eV and a search for lower electronic and magnetic states, and are extrapolated from a smearing of 0.1 eV to none. PBEsol, RPBE and optB86b-vdW gave single points on the coarse mesh, with spin only where r²SCAN has moments and with those structures stretched to each one's own lattice, and take r²SCAN's correction for the mesh.", "definitions": "A solution energy is that of putting one guest atom in the crystal, and is positive where that costs energy. The guest comes from hexagonal close-packed Os. A removed host atom goes to a reservoir at either of two limits. Each is where the host meets that pure element (body-centred cubic Nb; diamond) or, if that comes first, where the other element's vacancies cost nothing. Each method has its own limits, which are named as in r²SCAN. These are outer bounds, which ignore antisites, the host's other compounds and any that the guest would form. A relaxation volume is by how much the defect would swell a free crystal, from the cell's pressure. The strain energy is roughly what that swelling would take off the solution energy, and hasn't been taken off. A route's highest saddle includes the making of any vacancy, and so is its activation energy in equilibrium, along its easiest direction. Routes and sites that aren't listed aren't compared, and may be lower.", "known_errors": "These solution energies haven't been checked against measurements. Interstitials' barriers in compounds haven't been checked against measurements. In compounds, activation energies were on average 51% off the measured ones, and 9 of 10 were too high. That misses our mark for the values. In tests, a final mesh 1.6 times as dense moved 9 solution energies by 0.03 eV on average (0.9% of their size, and 0.06 eV at most). Cells of twice the size moved 15 solution energies by 0.05 eV on average (1.4% of their size, and 0.19 eV at most). VASP in our DFT code's place moved 9 solution energies by 0.01 eV on average (0.3% of their size, and 0.03 eV at most).", "doubts": ["Some of these results are doubtful; see the notes after them."], "host": {"name": "NbC", "structure": "rock salt", "space_group": "Fm-3m (225)", "r²SCAN lattice constants, Å": [4.482, 4.482, 4.482], "r²SCAN bulk modulus, GPa": 311, "supercell": "128 sites, at least 12.68 Å from their images", "formation energy, eV per atom": {"r²SCAN": -0.69, "PBEsol": -0.63, "RPBE": -0.61, "optB86b-vdW": -0.65}, "r²SCAN mean Bader charges, e": {"Nb": 1.85, "C": -1.85}, "r²SCAN chemical potentials, in eV from the pure elements'": {"Nb-rich (where C vacancies cost nothing)": {"Nb": -1.32, "C": -0.06}, "C-rich": {"Nb": -1.38, "C": 0.0}}}, "sites": {"on the Nb site": {"solution energy, eV": {"against pure Nb": {"r²SCAN": 3.81, "PBEsol": 3.77, "RPBE": 3.67, "optB86b-vdW": 3.75}, "Nb-rich (where C vacancies cost nothing)": {"r²SCAN": 2.49, "optB86b-vdW": 2.57}, "C-rich": {"r²SCAN": 2.43, "optB86b-vdW": 2.45}}, "agreement": "r²SCAN, PBEsol, RPBE and optB86b-vdW put its value against pure Nb from 3.67 to 3.81 eV, a spread of 4% of r²SCAN's value.", "in r²SCAN": {"guest's nearest atoms' distances, Å": {"C": [2.15, 2.15, 2.17, 2.3, 2.31, 2.31]}, "guest's Bader charge, e": 0.78, "guest's Bader volume, Å³": 13.7, "guest's moment, μB": 0.0, "relaxation volume, Å³": -2.3, "those distances in the perfect crystal, Å": {"C": [2.24, 2.24, 2.24, 2.24, 2.24, 2.24]}, "guest's distance from the site, Å": 0.2, "largest move of a host atom, Å": 0.06, "strain energy of the fixed cell, eV": 0.0, "atoms around the guest (x y z from it, Å)": "C -2.15 -0.13 -0.11; C 0.12 2.15 -0.11; C 0.12 -0.13 2.16; C 0.12 -0.12 -2.29; C 2.30 -0.13 -0.10; C 0.12 -2.31 -0.10; Nb -2.09 2.10 -0.11; Nb 0.13 2.09 2.10; Nb -2.08 -0.13 2.12; Nb 2.34 2.10 -0.10; Nb 0.10 2.11 -2.34; Nb 2.34 -0.13 2.12; Nb -2.12 -0.12 -2.35; Nb -2.12 -2.37 -0.09; Nb 0.10 -2.37 2.15; Nb 0.13 -2.36 -2.35; Nb 2.38 -0.12 -2.35; Nb 2.37 -2.37 -0.10"}}, "on the C site": {"solution energy, eV": {"against pure C": {"r²SCAN": 6.1, "PBEsol": 6.23, "RPBE": 5.97, "optB86b-vdW": 6.08}, "Nb-rich (where C vacancies cost nothing)": {"r²SCAN": 6.04, "optB86b-vdW": 5.95}, "C-rich": {"r²SCAN": 6.1, "optB86b-vdW": 6.08}}, "agreement": "r²SCAN, PBEsol, RPBE and optB86b-vdW put its value against pure C from 5.97 to 6.23 eV, a spread of 4% of r²SCAN's value.", "in r²SCAN": {"guest's nearest atoms' distances, Å": {"Nb": [2.44, 2.44, 2.44, 2.44, 2.44, 2.44]}, "guest's Bader charge, e": -1.34, "guest's Bader volume, Å³": 18.4, "guest's moment, μB": 0.0, "relaxation volume, Å³": 14.3, "those distances in the perfect crystal, Å": {"Nb": [2.24, 2.24, 2.24, 2.24, 2.24, 2.24]}, "guest's distance from the site, Å": 0.0, "largest move of a host atom, Å": 0.2, "strain energy of the fixed cell, eV": 0.14, "atoms around the guest (x y z from it, Å)": "Nb 0.00 0.00 2.44; Nb -2.44 0.00 0.01; Nb 0.01 -2.44 0.00; Nb 0.00 2.44 -0.01; Nb 0.00 0.00 -2.44; Nb 2.44 -0.01 -0.01; C 0.00 2.27 2.27; C 2.27 2.27 0.00; C -2.27 -2.27 0.00; C 2.27 0.00 2.27; C 0.00 -2.27 -2.27; C -2.27 0.00 -2.27; C -2.27 2.27 0.00; C 0.00 2.27 -2.27; C -2.27 0.00 2.27; C 0.00 -2.27 2.27; C 2.27 0.00 -2.27; C 2.27 -2.27 0.00"}}, "added, as an interstitial": {"solution energy, eV": {"r²SCAN": 8.73, "PBEsol": 9.12, "RPBE": 8.55, "optB86b-vdW": 8.92}, "agreement": "r²SCAN, PBEsol, RPBE and optB86b-vdW put it from 8.55 to 9.12 eV, a spread of 7% of r²SCAN's value.", "in r²SCAN": {"form": "The guest lies off the sites, 1.37 Å from the nearest. Empty or shared site: Nb (1.4 Å from the guest). An atom of Nb (2.2 Å from the guest) lies off the sites, 2.03 Å from an atom of C.", "guest's nearest atoms' distances, Å": {"C": [1.97, 1.97, 1.97, 2.49], "Nb": [2.23, 2.53, 2.53, 2.53]}, "guest's Bader charge, e": 0.11, "guest's Bader volume, Å³": 13.5, "guest's moment, μB": 0.0, "relaxation volume, Å³": 25.6, "atoms around the guest (x y z from it, Å)": "C -1.64 0.77 0.77; C 0.77 0.77 -1.64; C 0.77 -1.64 0.77; Nb 1.29 1.29 1.29; C -1.44 -1.44 -1.44; Nb -1.66 -1.67 0.93; Nb -1.66 0.93 -1.67; Nb 0.93 -1.67 -1.67; C 0.82 0.82 3.21; C 0.82 3.21 0.82; C 3.21 0.82 0.82; Nb -1.47 3.04 0.79; Nb -1.47 0.79 3.04; Nb 0.79 3.04 -1.47; Nb 0.79 -1.47 3.05; Nb 3.05 0.79 -1.47; Nb 3.05 -1.47 0.79", "strain energy of the fixed cell, eV": 0.44}}}, "compared": {"Nb-rich (where C vacancies cost nothing)": {"lowest of these sites": {"r²SCAN": "Nb site", "optB86b-vdW": "Nb site"}, "each route's highest saddle over the guest on its lowest site, eV": {"as an interstitial": {"r²SCAN": 7.49, "optB86b-vdW": 7.52}, "by Nb vacancies": {"r²SCAN": 7.03, "optB86b-vdW": 7.65}, "by C vacancies": {"r²SCAN": 5.89, "optB86b-vdW": 5.69}}, "lowest of these routes": {"r²SCAN": "by C vacancies", "optB86b-vdW": "by C vacancies"}}, "C-rich": {"lowest of these sites": {"r²SCAN": "Nb site", "optB86b-vdW": "Nb site"}, "each route's highest saddle over the guest on its lowest site, eV": {"as an interstitial": {"r²SCAN": 7.56, "optB86b-vdW": 7.65}, "by Nb vacancies": {"r²SCAN": 6.97, "optB86b-vdW": 7.52}, "by C vacancies": {"r²SCAN": 6.08, "optB86b-vdW": 6.06}}, "lowest of these routes": {"r²SCAN": "by C vacancies", "optB86b-vdW": "by C vacancies"}}}, "notes_on_the_results": {"doubts": ["In PBEsol and RPBE, unlike r²SCAN, this ideal crystal would gain by forming vacancies or its elements at any chemical potentials, so they have no values at the limits. In PBEsol that may come only from a slight distortion of the perfect supercell.", "The route as an interstitial has doubts, which its own record lists.", "The route by Nb vacancies has doubts, which its own record lists.", "The route by C vacancies has doubts, which its own record lists."]}, "run_times": ["r²SCAN relaxation of the perfect supercell, in our DFT code (128 atoms): 99 s on 16 vCPUs (AMD EPYC).", "r²SCAN single points at the full cutoff, on the fine mesh with a search for lower electronic states, and on the coarse mesh, in our DFT code, 5 runs (128 to 129 atoms): 35 to 40 s each on one H100.", "single points in PBEsol, RPBE, optB86b-vdW, in our DFT code, 4 runs (128 to 129 atoms): 10 to 16 s each on one H100.", "relaxations of a reference crystal or molecule in each functional, in our DFT code, 8 runs (1 to 8 atoms): 7 to 20 s each on 8 vCPUs (AMD EPYC, AMD EPYC 9755).", "a search for single sites' forms with the learned potential PET-OMat-S 1.0, which only proposes structures, 2 runs (128 atoms): 61 to 100 s each on 4 vCPUs (Intel Xeon).", "r²SCAN relaxations of one site, in our DFT code, 2 runs (128 atoms): 258 to 568 s each on 8 vCPUs (AMD EPYC 9755).", "a search for forms and paths with the learned potential PET-OMat-S 1.0, which only proposes structures (129 atoms): 1,881 s on 8 vCPUs (AMD EPYC).", "a stretch of the search for the lowest path, which is many r²SCAN relaxations and elastic bands, in our DFT code (129 atoms): 157 s on one H100."]}